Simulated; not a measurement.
{"formula": "ScF3", "space_group": "Pm-3m", "property": "the electronic permittivity and Born charges in a chosen functional, on the same structure", "method": {"name": "the electrons' response, starting from the crystal as relaxed in r²SCAN", "program": "our DFT code", "settings": {"functional": "pbesol"}, "run_in": "PBEsol", "as_run": ["Our DFT code calculated the response to a field by perturbation theory in PBEsol, on the structure from r²SCAN."], "by_quantity": ["birefringence: PBEsol, on the structure from r²SCAN, of the electrons alone, at long wavelengths; in size", "electronic permittivity: PBEsol, on the structure from r²SCAN", "refractive index: PBEsol, on the structure from r²SCAN, of the electrons alone, at long wavelengths"], "in_general": "Perturbation theory in the chosen functional, with no U, gives the electrons' response to a uniform field, with local fields and exchange and correlation. The structure and magnetic order stay the ground state's, so a difference between functionals is the electrons' alone. Against about 20 crystals' measurements, the mean permittivity in PBEsol was typically 10% high, in r²SCAN 4% high and in HSE06 2% off, more at narrow gaps. Our DFT code, or in a repeat VASP, gives the permittivity and the Born charges, and our own scripts impose the crystal's symmetry and the charges' sum rule, and take square roots for the indices."}, "notes": ["Our DFT code calculated the response to a field by perturbation theory in PBEsol, on the structure from r²SCAN."], "values": {"electronic_permittivity_in_PBEsol": 2.25, "refractive_index_in_PBEsol": 1.501, "birefringence_in_PBEsol": 0}, "structure": {"cell": {"a": 4.03}, "sites": [["Sc", "1a", 0, 0, 0], ["F", "3d", 0.5, 0, 0]], "relaxed_in": "r²SCAN", "starting_structure": "a measured one from the Crystallography Open Database"}, "notes_on_the_results": {"notes": ["Electronic permittivity ε∞, with the ions held: 2.25. Well below the gap and above the vibrations, the mean gives a refractive index of 1.501.", "Born charges in e, as means over directions: Sc +3.98, F −1.33 (principal values −2.70, −0.64 and −0.64)."]}, "run_times": {"this_calculation": ["Our DFT code, PBEsol single point (4 atoms, 128 k-points): 1 s on 4 vCPUs (Intel Xeon).", "Our DFT code, PBEsol DFPT permittivity and Born charges with their ground state (4 atoms, 128 k-points): 3 s on 4 vCPUs (Intel Xeon).", "Together these used 16 vCPU-seconds."]}}